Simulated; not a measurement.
{"material": "Fd-3m LiZn(111) on Pm-3n Nb₃Au(111)", "family": "joints between two conductors", "design": {"substrate": "Nb3Au", "film": "LiZn", "fit": 1}, "method": "One abrupt interface between two stoichiometric slabs in vacuum, at 0 K, with the film strained to the substrate. Indices are on the axes of each space group's standard setting. Each crystal was relaxed beforehand in r²SCAN+rVV10 in VASP. The learned potential PET-MAD ranked its faces and endings, and with D3 chose the arrangement, and but for magnetic metals and some other magnets set the film's thinning and inner displacements and each slab's far face, which DFT holds as they are. r²SCAN+rVV10 in our DFT code (PAW, 480 eV, dipole correction) relaxed up to 6 Å on each side of the interface, and the same atoms of each slab alone, for up to three pairs of endings. The values are those of the pair with the highest work of separation less the cost of its two cuts, which is the potential's less what the bare slabs gain in DFT.", "check_against_measurements": {"summary": "The works were compared with published values for 30 pairs. The 6 pairs of solid elements, whose values rest on estimated surface energies, were 0.27 J/m² off (root mean square), but the 24 of a metal on a carbide, nitride or boride, mostly measured as liquid drops and then raised by 28% (the median by which the solid metals' calculated surface energies exceed their liquids' measured surface tensions), were 1.3 J/m² too high on average, and their differences hardly beat predicting none (1.15 against 1.26 J/m²). The work functions of 41 faces, nearly all of elements, were 0.31 eV off, and 0.11 eV too low on average. Works between other compounds, and the distance, are unchecked. About a fifth of the library was added after this comparison: most of its magnets, ordered alloys and semimetals, every crystal of over 24 atoms, and those with Pr, Nd or a noble gas.", "properties": {"work of separation": {"bar": "missed, with an error in a change of 1.18 J/m², against a bar of 0.45 and 1.44 for predicting no change", "least_change_taken_as_resolved": "1.45 J/m²"}, "contact potential": {"bar": "missed, with an error in a change of 0.41 eV, against a bar of 0.30 and 0.82 for predicting no change", "least_change_taken_as_resolved": "0.45 eV"}}}, "warnings": ["Nothing tests how far the two crystals would react in time, or whether this interface could be grown. Other faces, endings or oxygen contents can give very different values."], "caution": "Some of these results are doubtful; see the notes after them.", "substrate": {"formula": "Nb3Au", "space_group": "Pm-3n", "lattice_lengths_A": [5.203, 5.203, 5.203], "face": "(111)", "cells_in_the_ending": 1, "outer_planes_before_relaxing": "Nb₃, Au at 0.8 Å, Nb₃ at 1.5 Å, Au at 2.3 Å", "on_the_relaxed_bare_face": "each element's outermost atom lies at a depth of 0.0 Å for Nb and 0.4 Å for Au", "bare_work_function_eV": 3.99}, "film": {"formula": "LiZn", "space_group": "Fd-3m", "lattice_lengths_A": [6.076, 6.076, 6.076], "face": "(111)", "cells_in_the_ending": 1, "outer_planes_before_relaxing": "Li, Zn at 0.9 Å, Zn at 1.8 Å, Li at 2.6 Å", "on_the_relaxed_bare_face": "each element's outermost atom lies at a depth of 0.0 Å for Li and 1.2 Å for Zn", "note": "The lattice lengths are the unstrained crystal's, and the bare levels the strained film's.", "bare_work_function_eV": 2.98}, "fit": "3 cells of LiZn(111) on 1 of Nb₃Au(111), with [1-21] along [10-1], in 46.9 Å² and 80 atoms; the film is strained by −1.1% and −1.1% in the plane and +0.5% along its normal", "values": {"work_of_separation_J_per_m2": 2.8, "shortest_distance_across_A": 2.63, "contact_potential_eV": -1.01}, "standard_errors": {}, "definitions": {"work_of_separation_J_per_m2": "The energy to part the interface into two relaxed slabs, with the film still strained.", "shortest_distance_across_A": "The shortest distance between an atom of the substrate and one of the film.", "contact_potential_eV": "The film's work function less the substrate's, on the bare faces that join."}, "search": ["the learned potential PET-MAD, with D3's dispersion, relaxed 32 placings of 2 pairs of endings, and has a work of separation of 3.08 J/m² for this one", "Nb₃Au ends, before relaxing and in one cell of its face, in Nb₃, Au at 0.8 Å, Nb₃ at 1.5 Å, Au at 2.3 Å", "LiZn ends, before relaxing and in one cell of its face, in Li, Zn at 0.9 Å, Zn at 1.8 Å, Li at 2.6 Å"], "other_endings": ["in the same DFT with Nb₃Au ending in Au, Nb₃ at 0.8 Å, Au at 1.5 Å, Nb₃ at 2.3 Å, which ranks 0.19 J/m² behind: contact potential −1.14 eV and work of separation 2.62 J/m², with a bare work function of 4.11 eV for Nb₃Au and Zn–Au nearest across (its joined cell's furthest atom, of Zn, moved 0.58 Å)"], "bonding": "shortest distance across 2.63 Å (Zn–Au, the film's atom first); contacts within 1.17 times their covalent radii and 0.7 Å of both atoms' shortest: Zn–Au 2.1 per nm² at 2.63 Å, Li–Nb 25.6 per nm² at 2.72–3.20 Å, Zn–Nb 25.6 per nm² at 2.79–3.00 Å", "structure": {"cell_A": [[7.359, 0.0, 0.0], [-3.679, 6.373, 0.0], [0.0, 0.0, 38.4]], "symbols": "Au Nb Nb Nb Au Nb Nb Nb Au Nb Nb Nb Au Nb Nb Nb Au Nb Nb Nb Au Nb Nb Nb Au Nb Nb Nb Au Nb Nb Nb Li Zn Zn Li Li Zn Zn Li Li Zn Zn Li Li Zn Zn Li Li Zn Zn Li Li Zn Zn Li Li Zn Zn Li Li Zn Zn Li Li Zn Zn Li Li Zn Zn Li Li Zn Zn Li Li Zn Zn Li", "substrate_atoms": 32, "positions_from_the_learned_potential_A": [[-0.01, 4.25, 6.63], [2.95, 4.79, 7.31], [1.73, 0.17, 7.31], [6.35, 1.43, 7.31], [3.68, 2.12, 7.82], [1.06, 5.84, 8.64], [-1.91, 4.37, 8.65], [0.85, 2.54, 8.64], [-3.68, 6.37, 9.58], [2.78, 0.53, 10.07], [5.5, 2.14, 10.08], [2.75, 3.7, 10.08], [-0.0, 4.25, 10.86], [0.94, 1.63, 11.66], [5.47, 0.0, 11.65], [4.62, 4.74, 11.66], [3.68, 2.12, 12.36], [-0.91, 2.65, 13.11], [1.83, 4.26, 13.11], [-0.93, 5.83, 13.11], [3.68, 6.37, 13.85], [4.56, 3.69, 14.66], [1.87, 2.1, 14.65], [4.6, 0.57, 14.66], [0.0, 4.24, 15.33], [2.7, 4.85, 16.11], [-1.88, 6.28, 16.11], [-0.83, 1.61, 16.11], [3.68, 2.12, 16.9], [0.83, 5.93, 17.53], [-1.87, 4.13, 17.53], [1.04, 2.69, 17.53], [-1.22, 6.36, 31.77], [-2.45, 4.24, 30.57], [-3.67, 6.37, 30.08], [-1.22, 6.37, 29.08], [-2.44, 4.25, 28.08], [-3.67, 6.37, 27.36], [-1.22, 6.37, 26.45], [-2.45, 4.25, 25.57], [-3.67, 6.37, 24.69], [-1.22, 6.37, 23.81], [-2.48, 4.3, 22.91], [-3.67, 6.37, 21.76], [-1.09, 6.36, 21.29], [-2.46, 4.31, 20.28], [3.67, 6.37, 18.31], [2.69, 4.26, 18.9], [-1.22, 2.11, 31.77], [1.23, 6.37, 30.57], [3.69, 2.12, 30.08], [-1.22, 2.12, 29.08], [1.23, 6.37, 28.08], [3.69, 2.12, 27.36], [-1.22, 2.12, 26.45], [1.23, 6.37, 25.57], [3.69, 2.12, 24.69], [-1.22, 2.12, 23.81], [4.97, 0.0, 22.91], [3.69, 2.12, 22.08], [-1.27, 2.22, 21.29], [1.3, 6.34, 20.28], [3.69, 2.12, 19.51], [2.32, 0.19, 18.9], [2.46, 4.24, 31.77], [1.23, 2.12, 30.57], [0.01, 4.25, 30.08], [2.46, 4.25, 29.08], [1.23, 2.12, 28.08], [0.01, 4.25, 27.36], [2.46, 4.25, 26.45], [1.23, 2.12, 25.57], [0.01, 4.25, 24.69], [2.46, 4.25, 23.81], [1.21, 2.07, 22.91], [0.0, 4.25, 22.17], [2.38, 4.15, 21.3], [1.17, 2.08, 20.28], [0.0, 4.25, 19.57], [6.03, 1.92, 18.9]], "relaxed_positions_A": [[-0.01, 4.25, 6.63], [2.95, 4.79, 7.31], [1.73, 0.17, 7.31], [6.35, 1.43, 7.31], [3.68, 2.12, 7.82], [1.06, 5.84, 8.64], [-1.91, 4.37, 8.65], [0.85, 2.54, 8.64], [-3.68, 6.37, 9.58], [2.78, 0.53, 10.07], [5.5, 2.14, 10.08], [2.75, 3.7, 10.08], [-0.0, 4.25, 10.86], [0.94, 1.63, 11.66], [5.47, 0.0, 11.65], [4.62, 4.74, 11.66], [3.68, 2.12, 12.36], [-0.93, 2.64, 13.12], [1.85, 4.24, 13.11], [-0.93, 5.86, 13.11], [3.68, 6.37, 13.85], [4.56, 3.71, 14.66], [1.86, 2.09, 14.66], [4.62, 0.57, 14.66], [0.0, 4.25, 15.29], [2.73, 4.81, 16.11], [-1.85, 6.32, 16.11], [-0.88, 1.61, 16.12], [3.68, 2.12, 16.92], [0.82, 5.87, 17.5], [-1.82, 4.15, 17.5], [0.99, 2.72, 17.5], [-1.21, 6.37, 31.87], [-2.44, 4.25, 30.67], [-3.67, 6.38, 30.18], [-1.22, 6.38, 29.18], [-2.44, 4.25, 28.18], [-3.67, 6.38, 27.46], [-1.22, 6.38, 26.55], [-2.44, 4.25, 25.67], [-3.67, 6.38, 24.79], [-1.22, 6.38, 23.91], [-2.47, 4.29, 23.0], [-3.67, 6.37, 21.85], [-1.1, 6.34, 21.38], [-2.45, 4.29, 20.31], [3.67, 6.37, 18.27], [2.7, 4.26, 18.96], [-1.21, 2.12, 31.87], [1.24, 6.38, 30.67], [3.69, 2.13, 30.18], [-1.22, 2.13, 29.18], [1.24, 6.38, 28.18], [3.69, 2.13, 27.46], [-1.22, 2.13, 26.55], [1.24, 6.38, 25.67], [3.69, 2.13, 24.79], [-1.22, 2.13, 23.91], [4.96, 0.01, 23.0], [3.69, 2.13, 22.14], [-1.25, 2.25, 21.37], [1.28, 6.34, 20.3], [3.68, 2.12, 19.55], [2.31, 0.19, 18.96], [2.46, 4.25, 31.87], [1.24, 2.13, 30.67], [0.01, 4.25, 30.18], [2.46, 4.25, 29.18], [1.24, 2.13, 28.18], [0.01, 4.25, 27.46], [2.46, 4.25, 26.55], [1.24, 2.13, 25.67], [0.01, 4.25, 24.79], [2.46, 4.25, 23.91], [1.22, 2.08, 23.0], [0.01, 4.25, 22.25], [2.37, 4.16, 21.37], [1.18, 2.1, 20.31], [0.0, 4.25, 19.61], [6.03, 1.9, 18.96]], "largest_force_eV_per_A": 0.064}, "notes_on_the_results": {"warnings": ["The joined cell has rearranged, moving an atom of Zn in LiZn by 1.2 Å, and another search could end elsewhere."]}, "run_times": ["structure search with the learned potential PET-MAD and D3 (80 atoms): 117 s on 16 vCPUs (Intel Xeon).", "r²SCAN+rVV10 relaxation of a slab in our DFT code, 5 runs (32 to 80 atoms): 115 to 484 s each on 16 vCPUs (Intel Xeon).", "r²SCAN+rVV10 single point of a slab in our DFT code, 5 runs (32 to 80 atoms): 55 to 458 s each on 16 vCPUs (Intel Xeon)."]}